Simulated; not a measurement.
{"material": "amorphous La₀.₉Be₀.₁O₀.₈₈N₀.₃₈ on GaN", "family": "amorphous insulators on GaN and silicon carbide", "design": {"channel": "GaN", "host": "La", "guest": "Be", "share": 0.1, "nitrogen": 0.3}, "what": "one cell of amorphous La₀.₉Be₀.₁O₀.₈₈N₀.₃₈", "formula": "Be4La38N16O37", "method": "Quenched from the melt with the learned potential PET-MAD, which also gave the vibrations, and relaxed with its cell in r²SCAN (our DFT code). The gap with vibrations is from one snapshot, so its difference from the gap at rest is noisy. A gap is at Γ. It passes over one filled level for every 20 anions, and up to as many empty ones that are spread over fewer than ten atoms. The optical permittivity is from r²SCAN in VASP.", "check_against_measurements": {"summary": "Barriers for holes were compared with 18 photoemission values from three groups, mostly of simple oxides on GaN. A change of insulator within one group's values was 0.63 eV off, against 1.03 eV for predicting no change, but among the metal oxides alone it was hardly better than predicting no change. Barriers for electrons failed the same check (1.6 eV off, no better than no change), and oxynitrides, the interface's own dipole and the other properties are unchecked.", "properties": {"barrier for holes": {"bar": "missed, with an error in a change of 0.63 eV, where 0.5 was allowed and predicting no change gives 1.03", "least_change_taken_as_resolved": "0.65 eV"}}, "failed": {"barrier for electrons": "an error in a change of 1.63 eV, against a bar of 0.50 and 1.60 for predicting no change"}}, "known_limit": "Against 12 measured cases on GaN and SiC, ten of this method's conduction edges were within about 0.8 eV, as often high as low. MgO's was about 3 eV too low, and that of an oxide of Al and Ti 1.5 eV too high. So a change in the barrier for electrons between insulators was no better than predicting none.", "caveats": ["By our own rule, a cell is partly crystallised if its cations' strongest Bragg peak is over half a perfect crystal's. Glassy ones have 0.15 to 0.4 of it, and some lie between.", "The hybrid's gaps of these glasses can miss those of real films by about 2 eV either way. Silica's is 9.9 eV against a measured 8.9 (Afanas'ev and Stesmans, 2000), and MgO's barriers on GaN are 2.3 eV for holes and 0.1 for electrons, against a measured 1.2 and 2.8 (Supardan and colleagues, 2019)."], "quench_ps": 15.0, "partly_crystallised": false, "density_g_cm3": 5.998, "optical_permittivity_zz": 5.091, "gap_ev": {"r2scan": 2.227, "hse06": 2.933, "dielectric_dependent_pbe0": 3.279, "dielectric_dependent_pbe0_with_vibrations": 3.123}, "cations": {"Be": {"anions_around": 3.0, "median_bond_angstrom": 1.634}, "La": {"anions_around": 5.816, "median_bond_angstrom": 2.467}}, "largest_force_left_ev_angstrom": 0.264, "structure_from_learned_potential": {"lattice_angstrom": [[11.93, 0.0, 0.0], [0.0, 11.93, 0.0], [0.0, 0.0, 11.93]], "sites_fractional": [["La", 0.526, 0.4291, 0.0836], ["La", 0.9037, 0.7003, 0.761], ["O", 0.041, 0.7303, 0.588], ["Be", 0.9893, 0.3705, 0.1564], ["O", 0.6, 0.3372, 0.2265], ["N", 0.4189, 0.024, 0.3338], ["O", 0.5228, 0.2585, 0.0059], ["La", 0.0876, 0.1406, 0.0594], ["O", 0.0556, 0.7128, 0.3257], ["La", 0.4126, 0.0826, 0.0584], ["N", 0.8955, 0.2117, 0.6238], ["La", 0.6344, 0.9377, 0.258], ["La", 0.5657, 0.227, 0.8173], ["La", 0.0625, 0.1068, 0.6001], ["O", 0.9665, 0.9707, 0.4712], ["N", 0.2728, 0.8298, 0.2924], ["O", 0.2528, 0.215, 0.1365], ["N", 0.7692, 0.7786, 0.8753], ["O", 0.0771, 0.0431, 0.226], ["La", 0.8777, 0.1213, 0.8128], ["Be", 0.5412, 0.8573, 0.0457], ["O", 0.0148, 0.7532, 0.9804], ["La", 0.2283, 0.4318, 0.1601], ["O", 0.288, 0.7413, 0.5495], ["La", 0.8362, 0.8726, 0.0432], ["O", 0.2175, 0.5444, 0.3542], ["La", 0.6532, 0.6507, 0.2687], ["O", 0.1632, 0.3703, 0.6343], ["N", 0.0611, 0.4235, 0.049], ["La", 0.2447, 0.1174, 0.3379], ["Be", 0.3824, 0.9088, 0.2598], ["La", 0.6627, 0.6313, 0.9171], ["La", 0.7108, 0.1863, 0.5596], ["La", 0.1845, 0.3039, 0.8188], ["N", 0.1713, 0.6407, 0.1463], ["O", 0.8026, 0.0277, 0.1861], ["O", 0.0755, 0.1987, 0.4173], ["La", 0.3828, 0.3536, 0.576], ["O", 0.2241, 0.7193, 0.8087], ["O", 0.7982, 0.7348, 0.598], ["La", 0.5309, 0.1992, 0.347], ["La", 0.9281, 0.3984, 0.6768], ["La", 0.4801, 0.9221, 0.4925], ["La", 0.1005, 0.3897, 0.4209], ["N", 0.471, 0.0609, 0.8733], ["O", 0.9049, 0.2697, 0.1325], ["N", 0.6572, 0.0076, 0.4565], ["La", 0.8077, 0.9282, 0.5843], ["O", 0.8056, 0.5206, 0.7973], ["N", 0.5809, 0.3296, 0.6117], ["O", 0.3649, 0.2507, 0.7448], ["O", 0.2402, 0.0212, 0.5364], ["O", 0.5449, 0.772, 0.384], ["La", 0.9001, 0.6591, 0.4488], ["La", 0.7175, 0.1802, 0.0961], ["La", 0.9599, 0.618, 0.1605], ["N", 0.9821, 0.4434, 0.2703], ["N", 0.1591, 0.1107, 0.8018], ["O", 0.0475, 0.542, 0.7834], ["O", 0.459, 0.8852, 0.6892], ["O", 0.754, 0.2494, 0.9148], ["La", 0.4027, 0.7039, 0.7214], ["La", 0.3368, 0.0563, 0.73], ["La", 0.1246, 0.8573, 0.1691], ["La", 0.1477, 0.5992, 0.944], ["La", 0.872, 0.4026, 0.9557], ["O", 0.7584, 0.2231, 0.3638], ["N", 0.7338, 0.5455, 0.4111], ["O", 0.3448, 0.2786, 0.3932], ["O", 0.6458, 0.9332, 0.0284], ["N", 0.4285, 0.5465, 0.5715], ["N", 0.461, 0.8809, 0.1492], ["O", 0.7242, 0.498, 0.0823], ["O", 0.9652, 0.9548, 0.7194], ["La", 0.3684, 0.7099, 0.106], ["La", 0.1596, 0.593, 0.6318], ["Be", 0.1599, 0.6416, 0.2837], ["La", 0.6069, 0.9201, 0.825], ["N", 0.7049, 0.0646, 0.7294], ["O", 0.9963, 0.5092, 0.5317], ["O", 0.4656, 0.5817, 0.2118], ["O", 0.5691, 0.6194, 0.7572], ["N", 0.8127, 0.7467, 0.2068], ["O", 0.5104, 0.7582, 0.9628], ["La", 0.6292, 0.5257, 0.5976], ["La", 0.1497, 0.8497, 0.4699], ["O", 0.9853, 0.2983, 0.8359], ["La", 0.7817, 0.3946, 0.2911], ["La", 0.9146, 0.0994, 0.3304], ["La", 0.3857, 0.6428, 0.4054], ["La", 0.1015, 0.9125, 0.862], ["O", 0.9638, 0.0135, 0.9683], ["O", 0.202, 0.9681, 0.0265], ["O", 0.5702, 0.1083, 0.1846], ["O", 0.3312, 0.4966, 0.0133]]}, "structure_after_r2scan": {"lattice_angstrom": [[12.107, 0.252, -0.368], [0.252, 11.863, 0.165], [-0.368, 0.165, 11.837]], "sites_fractional": [["La", 0.5029, 0.4765, 0.0585], ["La", 0.9147, 0.6953, 0.7702], ["O", 0.0224, 0.7434, 0.591], ["Be", 0.9835, 0.3668, 0.1818], ["O", 0.5814, 0.3625, 0.1973], ["N", 0.4422, 0.0294, 0.3419], ["O", 0.5712, 0.3508, 0.9479], ["La", 0.0783, 0.1619, 0.0548], ["O", 0.0516, 0.7225, 0.3305], ["La", 0.391, 0.0532, 0.0336], ["N", 0.8833, 0.2168, 0.6243], ["La", 0.6433, 0.9676, 0.2442], ["La", 0.5719, 0.2399, 0.7915], ["La", 0.0602, 0.1234, 0.5964], ["O", 0.9684, 0.9851, 0.4664], ["N", 0.2749, 0.8632, 0.2999], ["O", 0.2566, 0.1822, 0.1243], ["N", 0.7857, 0.7923, 0.8625], ["O", 0.0734, 0.0414, 0.2213], ["La", 0.8743, 0.1058, 0.809], ["Be", 0.5518, 0.8195, 0.0683], ["O", 0.9982, 0.7189, 0.9885], ["La", 0.2339, 0.4239, 0.1865], ["O", 0.2624, 0.7459, 0.5653], ["La", 0.8357, 0.8796, 0.0399], ["O", 0.1992, 0.548, 0.4005], ["La", 0.6281, 0.6718, 0.2675], ["O", 0.1236, 0.3178, 0.6379], ["N", 0.0626, 0.397, 0.0785], ["La", 0.2403, 0.1022, 0.3363], ["Be", 0.3963, 0.915, 0.2724], ["La", 0.6892, 0.6396, 0.9199], ["La", 0.7121, 0.1715, 0.5359], ["La", 0.1994, 0.3003, 0.8266], ["N", 0.1768, 0.627, 0.1729], ["O", 0.7912, 0.0442, 0.1518], ["O", 0.0674, 0.1983, 0.3999], ["La", 0.3863, 0.3686, 0.5568], ["O", 0.2312, 0.7159, 0.8355], ["O", 0.7896, 0.7097, 0.5967], ["La", 0.5043, 0.2231, 0.3143], ["La", 0.9357, 0.3917, 0.6868], ["La", 0.5266, 0.9236, 0.5], ["La", 0.0917, 0.3837, 0.4316], ["N", 0.4871, 0.0777, 0.8647], ["O", 0.9015, 0.2677, 0.1536], ["N", 0.6994, 0.9727, 0.4457], ["La", 0.8346, 0.9102, 0.5828], ["O", 0.8255, 0.5257, 0.8155], ["N", 0.5577, 0.2885, 0.5737], ["O", 0.3633, 0.2774, 0.7322], ["O", 0.2252, 0.0317, 0.5318], ["O", 0.5463, 0.7361, 0.4393], ["La", 0.8914, 0.6536, 0.4386], ["La", 0.6889, 0.2169, 0.0836], ["La", 0.9384, 0.616, 0.1568], ["N", 0.9652, 0.4511, 0.2865], ["N", 0.2117, 0.0979, 0.8355], ["O", 0.076, 0.5173, 0.7861], ["O", 0.4507, 0.8933, 0.6852], ["O", 0.7666, 0.2329, 0.9081], ["La", 0.3937, 0.7095, 0.7221], ["La", 0.3504, 0.0741, 0.7103], ["La", 0.1178, 0.8552, 0.175], ["La", 0.1475, 0.5894, 0.9567], ["La", 0.8803, 0.3855, 0.9628], ["O", 0.7244, 0.2119, 0.3295], ["N", 0.7266, 0.5515, 0.4022], ["O", 0.3167, 0.294, 0.3615], ["O", 0.6352, 0.8964, 0.0215], ["N", 0.4258, 0.5604, 0.5816], ["N", 0.4789, 0.8618, 0.172], ["O", 0.77, 0.5042, 0.0871], ["O", 0.9926, 0.9706, 0.7162], ["La", 0.3481, 0.7262, 0.1097], ["La", 0.1501, 0.5981, 0.6245], ["Be", 0.1399, 0.6283, 0.3035], ["La", 0.6105, 0.9191, 0.8146], ["N", 0.709, 0.0457, 0.7068], ["O", 0.9915, 0.5108, 0.5431], ["O", 0.4428, 0.591, 0.237], ["O", 0.5799, 0.6709, 0.7592], ["N", 0.7992, 0.7535, 0.2033], ["O", 0.5321, 0.6934, 0.0313], ["La", 0.6299, 0.5925, 0.5771], ["La", 0.1332, 0.863, 0.4734], ["O", 0.0004, 0.2685, 0.8563], ["La", 0.7676, 0.4018, 0.2853], ["La", 0.9099, 0.1064, 0.3089], ["La", 0.3637, 0.6612, 0.4092], ["La", 0.1297, 0.9145, 0.8628], ["O", 0.996, 0.9963, 0.9755], ["O", 0.2439, 0.8976, 0.0344], ["O", 0.5413, 0.1272, 0.146], ["O", 0.3124, 0.4728, 0.0183]]}, "run_times": ["r²SCAN and HSE06 on the channel's crystal in our DFT code (4 atoms): 11 s on 16 vCPUs (Intel Xeon).", "melt, quench and vibrations of the glass with PET-MAD, 6 runs (95 atoms): 793 to 861 s each on 4 vCPUs (Intel Xeon).", "r²SCAN relaxation of the glass in our DFT code, 6 runs (95 atoms): 405 to 905 s each on 16 vCPUs (Intel Xeon).", "levels of the glass in our DFT code, once with HSE06 and twice with dielectric-dependent PBE0, 6 runs (95 atoms): 478 to 584 s each on 16 vCPUs (Intel Xeon).", "melt and quench of the insulator on the channel with PET-MAD, 10 runs (282 atoms): 1,206 to 2,234 s each on 16 vCPUs (AMD EPYC).", "r²SCAN relaxation of the stack in our DFT code, 10 runs (372 atoms): 878 to 3,690 s each on 16 vCPUs (Intel Xeon)."]}